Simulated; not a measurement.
{"formula": "LaNiRhSnP", "space_group": "P4/nmm", "property": "Bader charges", "method": {"name": "r²SCAN, with Bader's analysis of the density", "program": "our DFT code", "known_error": "In our tests on over 100 crystals, our DFT code's and VASP's mean charges of an element differed by 0.01 e in the median, and by about 0.3 e at most, in perchlorates, where our DFT code's match a calculation with all the electrons."}, "notes": ["A Bader charge is not an oxidation state: in a salt it's usually smaller, and in an alloy it also counts how the atoms share the space.", "Our own script averages the atoms' charges, and gives any maximum of the density on a bond between two like atoms of a non-metal or metalloid to those atoms.", "Electrons between the atoms, as in an electride, count as an atom's unless the density has a maximum there.", "The values leave out spin–orbit coupling."], "structure": {"origin_choice": 2, "cell": {"a": 4.158, "c": 10.436}, "sites": [["La", "2c", 0.25, 0.25, 0.2339], ["Ni", "2c", 0.25, 0.25, 0.6574], ["Rh", "2a", 0.75, 0.25, 0], ["Sn", "2b", 0.75, 0.25, 0.5], ["P", "2c", 0.25, 0.25, 0.8692]], "relaxed_in": "r²SCAN", "starting_structure": "a calculated one from the Open Quantum Materials Database"}, "values": {"mean_charges_e": {"La": 1.54, "Ni": -0.53, "Rh": -0.3, "Sn": -0.1, "P": -0.61}, "mean_basin_volumes_Å3": {"La": 20.2, "Ni": 15.2, "Rh": 16.9, "Sn": 21.1, "P": 16.7}}, "ground_state": {"method": "r²SCAN", "program": "our DFT code", "energy_above_hull_meV_per_atom": 26, "magnetic_order": "none"}, "run_times": {"this_property": ["Our DFT code, r²SCAN single point with Bader charges (10 atoms, 486 k-points): 34 s on 4 vCPUs (AMD EPYC)."]}}